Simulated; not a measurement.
{"formula": "Cs2TeCl6", "space_group": "Fm-3m", "property": "Seebeck coefficient against doping and temperature", "of": {"carriers": "electrons"}, "method": {"name": "Boltzmann equation at a constant relaxation time, on r²SCAN's bands with spin–orbit coupling and without rVV10", "program": "The DFT code and BoltzTraP2 26.3.1", "known_error": "In our only tests with gaps over 1 eV in r²SCAN, on three oxides and TiCoSb, whose gaps reach 2.2 eV, it fell short of all 14 measured coefficients, typically by a third."}, "notes": ["BoltzTraP2 interpolated the bands from 69 k-points that symmetry leaves distinct, and misses further points near the edges by about 1 meV.", "Each mass is that of one parabolic band with as many electrons and the same conductivity or Seebeck coefficient.", "While one sign of carrier conducts, the coefficient depends on how the relaxation time changes with energy, and not on its length. The second set of values has scattering in proportion to the density of states, which in doped crystals missed measurements by more, nearly always falling short, and sometimes had the wrong sign.", "The highest power factor is sought among the dopings of 10¹⁷ to 10²¹ per cm³ that give the coefficient the carriers' own sign, and leave the Fermi level within 0.5 eV of the gap.", "Doping only moves the Fermi level in the static crystal's bands, which is crude at 10²¹ per cm³. Phonon drag and polarons are left out, and whether the crystal can be so doped or so heated isn't calculated.", "The remaining notes are on the crystal's structure and ground state.", "The gap of a halide in r²SCAN+rVV10 is typically 25 to 35% too narrow, by our tests.", "With spin–orbit coupling a gap in r²SCAN+rVV10 is usually too narrow, so it needn't be nearer the real one than the gap without."], "structure": {"cell": {"a": 10.37}, "sites": [["Cs", "8c", 0.25, 0.25, 0.25], ["Te", "4a", 0, 0, 0], ["Cl", "24e", 0.2462, 0, 0]], "relaxed_in": "r²SCAN+rVV10", "starting_structure": "a measured one from the Crystallography Open Database"}, "values": {"net_doping_per_cm3": [1e+18, 1e+19, 1e+20, 1e+21], "seebeck_coefficient_microvolt_per_K": {"300 K": [-592, -395, -208, -68], "600 K": [-683, -485, -289, -105], "900 K": [-718, -519, -321, -123]}, "seebeck_coefficient_with_scattering_by_density_of_states_microvolt_per_K": {"300 K": [-519, -322, -136, -18], "600 K": [-617, -419, -224, -60], "900 K": [-669, -471, -274, -88]}, "conductivity_over_relaxation_time_1e18_per_ohm_m_s": {"300 K": [0.032, 0.32, 3.0, 20], "600 K": [0.022, 0.22, 2.1, 16], "900 K": [0.016, 0.16, 1.6, 12]}, "fermi_level_above_the_conduction_band_bottom_eV": {"300 K": [-0.11, -0.05, 0.01, 0.12], "600 K": [-0.3, -0.18, -0.05, 0.1], "900 K": [-0.5, -0.32, -0.14, 0.07]}, "conductivity_mass_in_electron_masses": {"300 K": [0.89, 0.89, 0.94, 1.4], "600 K": [1.3, 1.3, 1.3, 1.8], "900 K": [1.8, 1.8, 1.8, 2.3]}, "seebeck_mass_in_electron_masses": {"300 K": [2.1, 2.2, 2.2, 2.3], "600 K": [2.2, 2.2, 2.2, 1.9], "900 K": [1.9, 1.9, 1.9, 1.6]}, "highest_power_factor_over_relaxation_time_1e10_W_per_m_K2_s": {"300 K": 14, "600 K": 24, "900 K": 24}, "doping_at_that_power_factor_per_cm3": {"300 K": 3e+20, "600 K": 4e+20, "900 K": 4e+20}, "seebeck_coefficient_at_that_power_factor_microvolt_per_K": {"300 K": -145, "600 K": -183, "900 K": -193}, "gap_of_these_bands_eV": 2.66}, "ground_state": {"method": "r²SCAN+rVV10", "program": "dft", "energy_above_hull_meV_per_atom": 0, "magnetic_order": "none"}, "notes_on_the_results": {"notes": ["The bands have a gap of 2.66 eV, against a gap of 2.78 eV without spin–orbit coupling.", "Within 0.3 eV of their bottom, the conduction bands have minima at L (4 valleys) and at Γ (one valley, 0.07 eV higher). Valleys with a barrier of under 15 meV between them count as one."]}, "run_times": {"this_property": ["r²SCAN single point, 2 runs (9 atoms): 7 s (5×5×5 k-mesh) and 8 s (4×4×4 k-mesh) on 4 vCPUs (AMD EPYC).", "r²SCAN single point with band energies, 2 runs (9 atoms, 4×4×4 k-mesh): 6 s (bands at 22 k-points) and 8 s (bands at 13 k-points) on 4 vCPUs (AMD EPYC).", "r²SCAN+SOC single point with band energies, 3 runs (9 atoms, 4×4×4 k-mesh): from 7 s (bands at 10 k-points) to 20 s (bands at 71 k-points) on 16 vCPUs (AMD EPYC), summing to 38 s.", "BoltzTraP2, band interpolation and Boltzmann transport (9 atoms, 7 bands, 69 irreducible k-points): 3 s on 4 vCPUs (Intel Xeon).", "BoltzTraP2, band interpolation and search for valleys (9 atoms, 7 bands, 69 irreducible k-points): 2 s on 4 vCPUs (AMD EPYC).", "Together these used 12 vCPU-minutes."]}}